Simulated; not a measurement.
{"formula": "YS2", "space_group": "Pnma", "property": "electric field gradients and quadrupole couplings", "method": {"name": "r²SCAN", "program": "dft", "known_error": "In our tests on 74 crystals, 83 quadrupole couplings of various elements lay typically 10% from the measured ones, and within 25% four times in five, though small ones can be far off."}, "notes": ["The gradients are for atoms at rest. Vzz is the tensor's principal value of largest size. A coupling is the size of eQVzz/h, for the isotope's tabulated quadrupole moment Q (Stone, IAEA, INDC(NDS)-0833, 2021). A site's number counts its element's sites in the structure's order."], "caution": "Some of these results are doubtful; see the notes after them.", "structure": {"cell": {"a": 7.806, "b": 15.784, "c": 3.945}, "sites": [["Y", "8d", 0.1291, 0.1119, 0.2181], ["S", "4c", 0.105, 0.25, 0.6617], ["S", "4c", 0.3888, 0.25, 0.1569], ["S", "8d", 0.1253, 0.5655, 0.2404]], "relaxed_in": "r²SCAN", "starting_structure": "a guess, made by putting other elements into another crystal's structure, and relaxing or resizing it with learned potentials"}, "values": {"sites": {"Y": {"Vzz_1e21_V_per_m2": -3.82, "asymmetry": 0.95}, "S1": {"Vzz_1e21_V_per_m2": 22.1, "asymmetry": 0.18, "Vzz_axis": "towards a neighbouring S", "isotope": "33S", "quadrupole_coupling_size_MHz": 37.1, "highest_NQR_line_MHz": 18.7}, "S2": {"Vzz_1e21_V_per_m2": 21.9, "asymmetry": 0.28, "Vzz_axis": "towards a neighbouring S", "isotope": "33S", "quadrupole_coupling_size_MHz": 36.7, "highest_NQR_line_MHz": 18.6}, "S3": {"Vzz_1e21_V_per_m2": -3.26, "asymmetry": 0.48, "Vzz_axis": "along b (towards a neighbouring Y)", "isotope": "33S", "quadrupole_coupling_size_MHz": 5.47, "highest_NQR_line_MHz": 2.84}}}, "ground_state": {"method": "r²SCAN", "program": "dft", "energy_above_hull_meV_per_atom": 24, "magnetic_order": "none"}, "notes_on_the_results": {"notes": ["By Löwdin's projections, S1's p orbital along the axis of Vzz holds 1.09 electrons, and the two across it 1.65 each on average; S2's p orbital along the axis of Vzz holds 1.11 electrons, and the two across it 1.67 each on average; S3's p orbital along the axis of Vzz holds 1.64 electrons, and the two across it 1.59 each on average. These counts move charge from anions to cations, so they compare only between sites with like neighbours, and to about 0.03 electron. In our tests such counts followed large changes of a gradient, but not always those of about 10%.", "Where the asymmetry is near 1, Vzz's sign and axis say little.", "The remaining notes are on the crystal's structure and ground state.", "Another structure of this formula, one from OQMD in space group C2/m, lies 22 meV per atom below the crystal.", "At its size, the gap in r²SCAN is typically 20 to 40% too narrow, by our tests, and can be under half the real one."]}, "run_times": {"this_property": ["r²SCAN single point with electric field gradients (24 atoms, 80 k-points): 9 s on 16 vCPUs (AMD EPYC).", "r²SCAN single point (24 atoms, 80 k-points): 14 s on 16 vCPUs (AMD EPYC).", "Together these used 6.1 vCPU-minutes."]}}